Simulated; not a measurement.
{"formula": "NaCo5S8", "space_group": "C2/m", "property": "orbital make-up of the electronic states", "method": {"name": "r²SCAN, with Löwdin's projections of the states", "program": "our DFT code", "known_error": "In our tests on 61 crystals, our DFT code and VASP agreed within 0.05 eV on a centre and 1 point on a share nine times in ten, but another choice of orbitals often changes a share by 10 to 60% of itself, and typically moves a centre by 0.1 eV, or by 0.3 for an early metal's d and 0.7 for a metal's p."}, "notes": ["Our DFT code projects the states on free atoms' orbitals, made orthogonal by Löwdin's method, and our own script averages over energy, so counts and shares are approximate.", "A shell's centre is the mean energy of the middle 80% of its filled states, over all its element's atoms, and its marks are the means around their 10% and 90% points. Its count includes its share of the bonds, so a formally empty shell has one too.", "Energies are from the valence-band top, and states are counted down to −12 eV, or −17 for S 3p. A shell may have gaps between its marks, so its centre is a mean and needn't be a level. Weight in a distant band can pull a mark far out, and the centre too.", "The shares of the highest filled and the lowest empty state are means over any states that are degenerate with them. Those within 0.3 eV can differ, since a flatter band nearby can outweigh that state.", "The rest of the states lies in shells that aren't named, such as most elements' outer s, or in no orbital, as between the atoms. Most metals' empty p shells aren't projected on, so their neighbours' counts and shares take in part of that weight."], "structure": {"cell": {"a": 17.304, "b": 3.316, "c": 8.099, "beta": 108.1}, "sites": [["Na", "2a", 0, 0, 0], ["Co", "2d", 0, 0.5, 0.5], ["Co", "4i", 0.157, 0, 0.4639], ["Co", "4i", 0.2028, 0, 0.8244], ["S", "4i", 0.0793, 0, 0.6296], ["S", "4i", 0.2618, 0, 0.3487], ["S", "4i", 0.3253, 0, 0.0199], ["S", "4i", 0.4212, 0, 0.6828]], "relaxed_in": "r²SCAN", "starting_structure": "a calculated one from the Alexandria database"}, "values": {"filled_shells": {"Co 3d": {"electrons_per_atom": 7.7, "centre_eV": -1.97, "lower_mark_eV": -4.5, "upper_mark_eV": -0.7}, "S 3p": {"electrons_per_atom": 4.6, "centre_eV": -3.93, "lower_mark_eV": -6.4, "upper_mark_eV": -1.0}}, "shares_within_0.3_eV_of_the_valence_band_top_percent": {"S 3p": 59, "Co 3d": 39, "the rest": 2}, "shares_within_0.3_eV_of_the_conduction_band_bottom_percent": {"Co 3d": 59, "S 3p": 32, "the rest": 8}, "shares_of_the_highest_filled_state_percent": {"S 3p": 66, "Co 3d": 32, "the rest": 2}, "shares_of_the_lowest_empty_state_percent": {"Co 3d": 62, "S 3p": 26, "the rest": 12}}, "ground_state": {"method": "r²SCAN", "program": "our DFT code", "energy_above_hull_meV_per_atom": 40, "magnetic_order": "none"}, "notes_on_the_results": {"notes": ["The remaining notes are on the crystal's structure and ground state.", "At its size, the gap in r²SCAN is typically 20 to 40% too narrow, by our tests, and can be under half the real one."]}, "run_times": {"this_property": ["Our DFT code, r²SCAN single point with density of states (14 atoms, 324 k-points, 2,312-point k-mesh for the density of states): 1.7 min on 16 vCPUs (Intel Xeon)."]}}